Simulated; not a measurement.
{"formula": "Zr6RuIn2", "space_group": "P-62m", "property": "relaxed structure and formation energy", "method": {"name": "r²SCAN", "program": "dft", "known_error": "On alloys and other crystals with few anions or none in our tests, it missed measured formation enthalpies by 0.05 eV per atom and volumes by 1.5% on average. Its competing phases and elements may have used any of our builds. Put on one zero, their energies agreed within 0.13 meV per atom in nine of ten, but about one magnetic run in fifty ended in another state."}, "notes": ["A learned potential took the relaxation's first steps, and DFT finished it. No distortion of lower symmetry was looked for, except any that an order of spins or orbitals brings, so the crystal may be unstable against one.", "The hull is built from a list of measured and predicted phases of these elements, in the same method. Most of those were relaxed by a learned potential and then loosely by DFT, which in a few left the potential's cell as it was.", "In our tests the cohesive energies of 22 transition metals missed by 0.4 eV per atom on average, and a compound carries its elements' errors in proportion.", "The states at the Fermi level are averaged over about 0.1 eV.", "A label such as Zr1 counts that element's sites, in the structure's order.", "The formation energy is relative to ω-Zr (lower in r²SCAN than its usual form), hcp Ru and tetragonal In.", "Our list of phases has no other structure of this formula, so none was compared."], "caution": "Some of these results are doubtful; see the notes after them.", "values": {"formation_energy_eV_per_atom": -0.362, "energy_above_hull_meV_per_atom": 47, "cohesive_energy_eV_per_atom": 5.39, "band_gap_eV": 0.0, "states_at_fermi_level_per_eV_per_atom": 1.1, "unenhanced_sommerfeld_coefficient_mJ_per_K2_per_mol_of_atoms": 2.59, "density_g_per_cm3": 7.38, "volume_Å3_per_atom": 21.96, "magnetic_order": "ferromagnetic", "kind_of_order_is_decided_in_this_method": false, "net_moment_μB_per_formula_unit": 0.58, "dimensions_of_bonding": 3, "is_polar": false, "nearest_neighbours_Å": {"Zr–Ru": 2.66, "Zr–In": 3.05}, "neighbours": {"Zr1": "4 In at 3.05 Å, 1 Ru at 3.20 Å and 8 Zr (4 at 3.29, 2 at 3.39 and 2 at 3.40 Å)", "Zr2": "2 Ru at 2.66 Å (79° apart), 2 In at 3.13 Å and 10 Zr at 3.29 to 3.56 Å", "Ru": "9 Zr (6 at 2.66 and 3 at 3.20 Å)", "In": "9 Zr (6 at 3.05 and 3 at 3.13 Å) and 2 In at 3.40 Å"}, "shortest_distances_of_other_pairs_Å": {"Ru–Ru": 3.4}, "lowest_mixture_of_other_formulas": [{"formula": "Zr3In", "space_group": "Pm-3m", "share_of_atoms": 0.556, "formation_energy_eV_per_atom": -0.298, "structure_is_from": "the Materials Project"}, {"formula": "Zr5In3", "space_group": "I4/mcm", "share_of_atoms": 0.222, "formation_energy_eV_per_atom": -0.375, "structure_is_by_analogy": true}, {"formula": "ZrRu", "space_group": "Pm-3m", "share_of_atoms": 0.222, "formation_energy_eV_per_atom": -0.72, "structure_is_from": "the Materials Project"}], "energy_above_that_mixture_meV_per_atom": 47}, "structure": {"cell": {"a": 8.195, "c": 3.398}, "sites": [["Zr", "3f", 0.391, 0, 0], ["Zr", "3g", 0.7495, 0, 0.5], ["Ru", "1a", 0, 0, 0], ["In", "2d", "1/3", "2/3", 0.5]], "relaxed_in": "r²SCAN", "before_relaxation": {"source": "a calculated one from the Alexandria database", "space_group": "P-62m", "cell": {"a": 8.226, "c": 3.386}, "sites": [["Zr", "3f", 0.3902, 0, 0], ["Zr", "3g", 0.7467, 0, 0.5], ["Ru", "1a", 0, 0, 0], ["In", "2d", "1/3", "2/3", 0.5]]}}, "notes_on_the_results": {"notes": ["The magnetic order is undecided, since the lowest states are too close to rank with confidence. DFT often gives a metal weak moments that the real one lacks, so this one's may not be real."]}, "run_times": {"relaxation_and_ground_state": ["The learned potential PET-MAD, first guess at the structure, which DFT may not use (9 atoms): 11 s on 4 vCPUs (Intel Xeon).", "r²SCAN single point, 10 runs (9 atoms): from 12 s (275 k-points, light settings) to 2.2 min (275 k-points, spin-polarised, light settings) on 4 vCPUs, summing to 6.3 min.", "r²SCAN single point, 2 runs (18 atoms, 150 k-points, spin-polarised, light settings): 15 to 24 s each on 16 vCPUs (AMD EPYC).", "r²SCAN relaxation (9 atoms, 275 k-points, 5 steps): 27 s on 4 vCPUs (AMD EPYC).", "r²SCAN relaxation, 2 runs (9 atoms, 540 k-points): 13 s (4 steps) and 29 s (spin-polarised, 3 steps) on 16 vCPUs (AMD EPYC).", "r²SCAN single point with band energies (9 atoms, 540 k-points, bands at 118 k-points, spin-polarised): 38 s on 16 vCPUs (AMD EPYC).", "Together these used 60 vCPU-minutes."]}}